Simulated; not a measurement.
{"formula": "TiPd4Zn2Ga", "space_group": "P4/mmm", "property": "Bader charges", "method": {"name": "r²SCAN, with Bader's analysis of the density", "program": "our DFT code", "known_error": "In our tests on over 100 crystals, our DFT code's and VASP's mean charges of an element differed by 0.01 e in the median, and by about 0.3 e at most, in perchlorates, where our DFT code's match a calculation with all the electrons."}, "notes": ["A Bader charge is not an oxidation state: in a salt it's usually smaller, and in an alloy it also counts how the atoms share the space.", "Our own script averages the atoms' charges, and gives any maximum of the density on a bond between two like atoms of a non-metal or metalloid to those atoms.", "Electrons between the atoms, as in an electride, count as an atom's unless the density has a maximum there."], "structure": {"cell": {"a": 4.463, "c": 5.803}, "sites": [["Ti", "1a", 0, 0, 0], ["Pd", "4i", 0, 0.5, 0.2553], ["Zn", "1b", 0, 0, 0.5], ["Zn", "1c", 0.5, 0.5, 0], ["Ga", "1d", 0.5, 0.5, 0.5]], "relaxed_in": "r²SCAN", "starting_structure": "a calculated one from the Open Quantum Materials Database"}, "values": {"mean_charges_e": {"Ti": 1.53, "Pd": -0.71, "Zn": 0.37, "Ga": 0.58}, "mean_basin_volumes_Å3": {"Ti": 9.7, "Pd": 17.6, "Zn": 11.7, "Ga": 12.1}}, "ground_state": {"method": "r²SCAN", "program": "our DFT code", "energy_above_hull_meV_per_atom": 49, "magnetic_order": "none"}, "run_times": {"this_property": ["Our DFT code, r²SCAN single point with Bader charges (8 atoms, 768 k-points): 26 s on 4 vCPUs (AMD EPYC)."]}}